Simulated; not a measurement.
{"formula": "Ta2C", "space_group": "P-3m1", "property": "vacancy", "of": {"defect": "Ta vacancy", "charge": 0}, "method": {"name": "r²SCAN supercell, relaxed in a fixed cell", "program": "dft", "known_error": "In 25 pure metals the vacancy's energy was 0.3 eV from the measured one on average and up to 1.1 eV off; no alloy or metallic compound was checked, and of magnetic compounds only two oxides, whose O vacancies were 0.3 and 0.9 eV too high."}, "notes": ["It is in a supercell of 54 atoms that repeats every 9.3 Å.", "In the compound the chemical potential of Ta is at most its element's, and wherever it is lower, the vacancy costs less by as much.", "The values leave out spin–orbit coupling."], "caution": "The crystal's structure or ground state is in some doubt; see the notes after the results.", "structure": {"cell": {"a": 3.11, "c": 4.943}, "sites": [["Ta", "2d", "1/3", "2/3", 0.2534], ["C", "1a", 0, 0, 0]], "relaxed_in": "r²SCAN", "starting_structure": "a measured one from the Crystallography Open Database"}, "values": {"formation_energy_with_its_atom_put_in_its_element_eV": 5.46, "the_same_with_no_atom_moved_eV": 5.9, "element_as": "bcc Ta (space group Im-3m)", "change_of_net_moment_muB": 0.0}, "ground_state": {"method": "r²SCAN", "program": "dft", "energy_above_hull_meV_per_atom": 0, "magnetic_order": "none"}, "notes_on_the_results": {"notes": ["Relaxing moves the nearest atoms: 3 C by 0.06 Å outwards on average.", "A learned potential (PET-OMat) gave DFT its first guess, and found no other low minimum by pushing the atoms around this vacancy.", "The remaining notes are on the crystal's structure and ground state.", "Learned potentials relaxed some other structures of this formula and put them higher, and DFT didn't calculate them, so one may still be lower."]}, "run_times": {"this_property": ["The learned potential PET-OMat, relaxations of a supercell with a vacancy (53 atoms, 1 defect position): 22 s on 16 vCPUs (AMD EPYC).", "r²SCAN relaxation in a fixed cell, 2 runs (3×3×3 k-mesh): 2.4 min (54 atoms, 3 steps) and 3.1 min (53 atoms, 5 steps) on 16 vCPUs (AMD EPYC).", "r²SCAN single point, 5 runs: from 11 s (3 atoms, 4,374 k-points) to 2.2 min (53 atoms, 243 k-points) on 16 vCPUs, summing to 6.9 min.", "r²SCAN single point (3 atoms, 486 k-points): 1 s on 4 vCPUs (AMD EPYC).", "Together these used 3.4 vCPU-hours.", "Its runs, timed or not, include those on the perfect crystal, but not any shared ones behind its element's energy."]}}